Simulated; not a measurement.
{"formula": "YScZn", "space_group": "P4/nmm", "property": "magnetic ground state among collinear orders", "method": {"name": "r²SCAN", "program": "dft", "known_error": "On metals with no moment on V to Ni or in an f shell in our tests, it told rightly whether a magnet has a net moment or is an antiferromagnet in 4 of 7, gave moments to 7 of 18 that have no magnetic order, and made weak magnets' moments several times too large. Its competing phases and elements may have used any of our builds. Put on one zero, their energies agreed within 0.13 meV per atom in nine of ten, but about one magnetic run in fifty ended in another state."}, "values": {"magnetic_order": "none", "kind_of_order_is_decided_in_this_method": true, "net_moment_μB_per_formula_unit": 0.0}, "structure": {"origin_choice": 2, "cell": {"a": 4.545, "c": 6.949}, "sites": [["Y", "2c", 0.25, 0.25, 0.3667], ["Sc", "2a", 0.75, 0.25, 0], ["Zn", "2c", 0.25, 0.25, 0.771]], "relaxed_in": "r²SCAN", "starting_structure": "a calculated one from the Alexandria database"}, "ground_state": {"method": "r²SCAN", "program": "dft", "energy_above_hull_meV_per_atom": 40}, "notes_on_the_results": {"notes": ["Another structure of this formula, one from OQMD in space group Pnma, lies 36 meV per atom below the crystal.", "No lower state came from starting with parallel or opposed spins."]}}